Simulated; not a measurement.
{"formula": "Mg2CrSbO6", "space_group": "P2_1/m", "property": "refractive index and optical absorption", "method": {"name": "r²SCAN+U by independent particles, moved to HSE06's gap, without excitons, local fields, phonons or spin–orbit coupling", "program": "dft", "known_error": "We have no test on magnets, and in our tests on 54 other crystals with direct gaps over 1.2 eV, it missed the refractive index measured below the gap by 3% on average."}, "notes": ["In a magnet one shift for all transitions is crude, and those within an ion's own shell, which colour many such crystals, are missing. If p, d or f levels of Sb form a band edge, spin–orbit coupling mixes them, which can brighten a weak or forbidden transition, though not one that parity forbids, and can shrink the spread between polarisations.", "The onsets share the error of HSE06's gap. In our tests on 44 magnetic insulators of 3d metals, HSE06 missed the measured gap, mostly an edge of absorption, by 0.7 eV on average, and was usually too wide.", "The remaining notes are on the crystal's structure and ground state.", "In our tests on oxides, the gap in r²SCAN with a U missed measured ones by 0.5 eV on average, and was about as often too wide as too narrow.", "r²SCAN+U can choose the wrong magnetic order, or give one to a crystal that really has none."], "caution": "The crystal's structure or ground state is in some doubt; see the notes after the results.", "values": {"refractive_index_at_long_wavelengths": 1.94, "electronic_permittivity": 3.78, "refractive_index_at_589_nm": 1.98, "refractive_index_at_589_nm_by_polarisation": {"at 37° from a": 1.96, "at 37° from c": 1.97, "along b": 2.01}, "birefringence_at_long_wavelengths": 0.042, "birefringence_at_589_nm": 0.051, "abbe_number": 34, "onset_of_direct_absorption_at_1_per_μm_eV": 4.21, "onset_above_band_gap_eV": 0.58, "onset_of_direct_absorption_at_10_per_μm_eV": 4.77, "direct_absorption_at_589_nm_per_μm": 0, "efficiency_of_an_ideal_solar_cell_0.5_μm_thick_by_direct_absorption_percent": 0.0}, "structure": {"cell": {"a": 5.098, "b": 7.53, "c": 5.301, "beta": 90.35}, "sites": [["Mg", "2e", 0.0186, 0.25, 0.5722], ["Mg", "2e", 0.5006, 0.25, 0.0398], ["Cr", "2a", 0, 0, 0], ["Sb", "2d", 0.5, 0, 0.5], ["O", "2e", 0.6373, 0.25, 0.4308], ["O", "2e", 0.8746, 0.25, 0.9313], ["O", "4f", 0.1829, 0.0696, 0.3184], ["O", "4f", 0.3226, 0.0695, 0.8105]], "relaxed_in": "r²SCAN+U (U = 1 eV on Cr)", "starting_structure": "a calculated one from the Alexandria database"}, "ground_state": {"method": "r²SCAN+U", "program": "dft", "energy_above_hull_meV_per_atom": 92, "magnetic_order": "ferromagnetic", "kind_of_order_is_decided_in_this_method": false}, "notes_on_the_results": {"notes": ["Every transition is moved up by 1.28 eV, which makes the least direct gap 3.63 eV, as in HSE06. That is also its band gap.", "The transition across r²SCAN+U's least direct gap, at Γ, is forbidden or nearly so: its Kane energy 2|p|²/m is under 0.01 eV. The first transition at that point whose mean Kane energy is 1 eV or more lies 1.51 eV higher.", "Direct absorption that is under 1 per μm, but can still matter in a thick piece, begins at the least direct gap of 3.63 eV.", "Some polarisation reaches 1 per μm at 4.15 eV, and at 4.32 eV all of them do, a spread of 0.17 eV. The first polarisation lies at 34° from a and the last at 40° from c, 83° apart.", "Up to 11 eV, the mean ε₂, smoothed, has peaks of 0.94 at 4.8 eV and 4.4 at 7.3 eV.", "The remaining notes are on the crystal's structure and ground state.", "The magnetic order is undecided, since the lowest states are too close to rank with confidence."]}, "run_times": {"this_property": ["HSE06 single point with band energies (20 atoms, 32 k-points, bands at 2 k-points, spin-polarised): 49 s on 16 vCPUs (AMD EPYC).", "r²SCAN+U single point with independent-particle optics, 2 runs (20 atoms, 256 k-points, spin-polarised): 41 s (1 k-point for the optics, 37 empty bands) and 18 min (60 empty bands) on 16 vCPUs (AMD EPYC).", "Together these used 5.2 vCPU-hours."]}}